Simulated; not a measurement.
{"formula": "Mg3CdO4", "space_group": "Pmmm", "property": "band gap", "method": {"name": "HSE06, without phonons or spin–orbit coupling, but for the values that name the coupling", "program": "dft", "known_error": "In our tests on 31 oxides and halides of Zn, Cd, Ga, In, Ge, Sn or Sb, HSE06's gap was nearly always narrower than the measured one, by 0.55 eV on average."}, "notes": ["HSE06's band edges were sought on its k-mesh, at points where the ground state's bands lie at or near their edges, and where its own levels pointed to a narrower gap. So a place that symmetry doesn't fix is usually taken from those bands, and is only rough.", "Coordinates of k are in the reciprocal axes of the conventional cell."], "caution": "The crystal's structure or ground state is in some doubt; see the notes after the results.", "values": {"band_gap_eV": 3.44, "gap_type": "indirect", "valence_top_at": "near k = (0.11, 0.5, 0.5)", "conduction_bottom_at": "Γ", "least_direct_gap_eV": 4.39, "least_direct_gap_at": "Γ", "band_gap_with_spin_orbit_eV": 3.44}, "structure": {"cell": {"a": 3.06, "b": 4.381, "c": 6.207}, "sites": [["Mg", "1a", 0, 0, 0], ["Mg", "2t", 0.5, 0.5, 0.2396], ["Cd", "1c", 0, 0, 0.5], ["O", "1e", 0, 0.5, 0], ["O", "1g", 0, 0.5, 0.5], ["O", "2s", 0.5, 0, 0.2234]], "relaxed_in": "r²SCAN", "starting_structure": "a calculated one from the Open Quantum Materials Database"}, "ground_state": {"method": "r²SCAN", "program": "dft", "energy_above_hull_meV_per_atom": 83, "band_gap_eV": 2.57, "magnetic_order": "none"}, "notes_on_the_results": {"notes": ["Spin–orbit coupling doesn't change the gap in r²SCAN on this structure, and so is taken not to change HSE06's.", "The remaining notes are on the crystal's structure and ground state.", "Another structure of this formula, one built by analogy with a form of Ca₃CdO₄, in space group Cmmm, lies 6 meV per atom below the crystal."]}, "run_times": {"this_property": ["HSE06 single point with band energies (8 atoms, 108 k-points, bands at 5 k-points): 9 s on 16 vCPUs (AMD EPYC).", "r²SCAN+SOC single point with band energies (8 atoms, 108 k-points, with a search for the band edges over many further k-points): 4 s on 16 vCPUs (AMD EPYC).", "Together these used 3.5 vCPU-minutes.", "Of these, the runs added for a study of the band edges with spin–orbit coupling (methods run: r²SCAN+SOC) used 64 vCPU-seconds.", "A calculation may also rest on runs that weren't added for it."]}}